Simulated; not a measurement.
{"material": "WN on AlGaN₂(0001)", "family": "contacts to nitride semiconductors", "design": {"semiconductor": "AlGaN2", "face": "(0001)", "contact": "WN"}, "name": "WN on AlGaN₂(0001)", "semiconductor": "AlGaN2", "semiconductor_face": "(0001)", "contact": "WN", "contact_structure": "WC type", "contact_space_group": "P-6m2", "spin": "none, so any magnetic order is left out", "terminating_element": null, "segregated_element": null, "method": "Periodic cells of alternating semiconductor and contact, each with two interfaces and its own orientation of the contact, which takes the strain. The learned potential PET-MAD chose each cell's endings and arrangement. Our DFT code then relaxed all but the semiconductor's middle in r²SCAN (PAW, 480 eV). A barrier joins r²SCAN's Fermi level to the bulk's HSE06 band edges through the electrostatic potential in that middle, with spin–orbit coupling in the valence edge. It is the named face's, and the interface energy is the mean of that face's and the opposite one's. The interface energy is against the bulk semiconductor and the strained contact, whose strain energy is the learned potential's, at the chemical potentials given, which are in the middle of any range that is left free, and against the pure element for any added atoms. That with no reservoir has each cell at the potentials that favour it least, of those that the two crystals allow with the difference between the two mixed elements held as given. A relaxation has settled once its forces are under 0.12 eV/Å and the next step promises under 0.03 eV, or once they are under 0.35 eV/Å and two steps have gained under 0.03 eV.", "check_against_measurements": {"summary": "This method failed its comparison with measurements on such contacts. Against published electron barriers of 13 contacts on GaN and AlN, it was 1.16 eV off (root mean square), though studies of n-type and p-type layers differ by more than that among themselves. Within one study, the difference between two contacts was 1.00 eV off, which is worse than the 0.42 eV of predicting none. AlGaN₂, BN, most compounds and interface energies are unchecked. That comparison came before the search was made to favour stoichiometric faces, and a rerun of most of its cases was still worse than predicting none. The calculated gaps of GaN and AlN are 3.15 and 5.61 eV, against a measured 3.43 (Liu et al., MRS Proceedings) and 6.02 (Physical Review B 82, 075208, 2010). So these values are this method's, and aren't known to be a real contact's.", "properties": {}}, "notes": ["across this face the ordered alloy is a stack of pure planes, and each face is tried with only three of its four endings, so which parent compound's layer the contact meets, and a surplus of up to a plane, needn't be a preference", "on this polar face the barrier is rough, as the potential's slope in the semiconductor's middle is followed in a straight line to the face", "every interface is clean and at 0 K; the search lets the outer 3 to 4 Å of each crystal mix, which for a reactive metal can take up most or all of the contact, as that may be only 11 Å thick", "the search is short and can miss the lowest arrangement, and the barriers have no image lowering or band bending", "the k-mesh is shifted to leave out the zone's centre, so states at a band's very edge aren't sampled; a negative barrier means that the Fermi level lies in the band, and its size is rough", "VASP supplied the band edges' small steps from the k-mesh to the true extrema, and the spin–orbit shift", "the two mixed elements' chemical potentials differ as the energies of formation of AlN and GaN do, or as nearly as the contact allows", "AlGaN₂ is an ordered crystal, which stands for the alloy with equal parts", "the search could add or remove outer atoms, so the element that meets the contact needn't be the one that usually ends this face"], "caution": "Some of these results are doubtful; see the notes after them.", "electron_barrier_eV": 0.8, "hole_barrier_eV": 3.38, "hse06_band_gap_eV": 4.18, "interface_energy_J_per_m2": -0.37, "interface_energy_with_no_reservoir_J_per_m2": -0.22, "values_are": "means over the cells", "cells_without_a_result": 0, "barrier_standard_error_eV": 0.21, "barrier_standard_error_is": "from these cells' scatter", "chemical_potentials_against_the_elements_eV": {"Al": -3.09, "Ga": -1.14, "N": -0.16, "W": -0.16}, "cells": [{"contact_face": "(0001)", "contact_strains_percent": [-2.7, -2.7], "area_angstrom2": 60.0, "formula": "Al31Ga29N108W40", "electron_barrier_eV": 1.01, "hole_barrier_eV": 3.17, "interface_energy_J_per_m2": -0.54, "rough_electron_barrier_at_the_opposite_face_eV": 3.2, "k_mesh": [4, 4, 1], "largest_force_eV_per_angstrom": 0.179, "relaxation_settled": true, "thickest_mixed_layer_angstrom": 0.0, "contact_atoms": 85, "contact_atoms_over_3.6_angstrom_from_the_semiconductors": 54, "structure_from_the_learned_potential": {"lattice_angstrom": [[-1.573, 8.172, 0.0], [-6.291, -5.448, 0.0], [0.418, 0.966, 37.169]], "species": ["N", "N", "N", "N", "N", "N", "N", "N", "N", "W", "W", "W", "W", "W", "W", "W", "W", "W", "N", "N", "N", "N", "N", "N", "N", "N", "N", "Al", "Al", "Al", "N", "N", "N", "N", "N", "N", "Ga", "Ga", "Ga", "N", "Ga", "Ga", "Ga", "Ga", "N", "N", "N", "N", "N", "N", "N", "Al", "Al", "Al", "Al", "Al", "Al", "Al", "N", "N", "N", "N", "N", "N", "N", "Ga", "Ga", "Ga", "Ga", "Ga", "Ga", "Ga", "N", "N", "N", "N", "N", "N", "N", "Al", "Al", "Al", "Al", "Al", "Al", "Al", "N", "N", "N", "N", "N", "N", "N", "Ga", "Ga", "Ga", "Ga", "Ga", "Ga", "Ga", "N", "N", "N", "N", "N", "N", "N", "Al", "Al", "Al", "Al", "Al", "Al", "Al", "N", "N", "N", "N", "N", "N", "N", "Ga", "Ga", "Ga", "Ga", "Ga", "Ga", "Ga", "N", "N", "N", "N", "N", "N", "Al", "Al", "Al", "Al", "Al", "Al", "Al", "N", "N", "N", "N", "N", "N", "N", "N", "W", "Ga", "W", "W", "W", "N", "N", "N", "N", "N", "N", "N", "N", "N", "W", "W", "W", "W", "W", "W", "W", "W", "W", "N", "N", "N", "N", "N", "N", "N", "N", "N", "W", "W", "W", "W", "W", "W", "W", "W", "W", "N", "N", "N", "N", "N", "N", "N", "N", "N", "W", "W", "W", "W", "W", "W", "W", "W", "W"], "cartesian_positions_angstrom": [[-3.694, 5.13, -16.138], [-2.612, -0.32, -16.135], [-4.726, -2.105, -16.14], [-5.764, 3.307, -16.096], [-1.572, 6.971, -16.091], [-5.268, 0.599, -16.093], [-3.145, 2.432, -16.087], [-0.551, 1.506, -16.087], [-1.044, 4.216, -16.089], [-5.244, -3.625, -14.717], [-3.664, 0.891, -14.712], [-2.117, 5.436, -14.711], [-6.296, 1.81, -14.598], [-3.152, -1.824, -14.622], [-4.212, 3.622, -14.586], [-5.768, -0.904, -14.587], [-1.046, -0.016, -14.581], [-1.579, 2.717, -14.544], [-2.646, -0.288, -13.452], [-3.649, 5.144, -13.454], [-4.735, -2.151, -13.456], [-0.462, 1.516, -13.354], [-3.178, 2.353, -13.353], [-1.093, 4.286, -13.354], [-5.838, 3.366, -13.348], [-5.181, 0.636, -13.347], [-1.581, 6.878, -13.344], [-5.446, -4.135, -11.938], [-4.009, 1.326, -11.938], [-1.561, 5.524, -11.937], [-2.977, 5.49, -10.61], [-3.272, 0.122, -10.607], [-4.767, -2.897, -10.608], [-6.199, -5.32, -10.59], [-4.655, 2.574, -10.592], [-6.453, 0.013, -10.588], [-1.596, -0.8, -10.107], [-4.613, 4.501, -10.108], [-4.805, -0.985, -10.105], [-1.574, 2.722, -10.251], [-6.293, 1.814, -9.87], [-3.098, 1.841, -9.647], [-6.341, -3.605, -9.645], [-1.577, 4.481, -9.645], [-4.688, 4.534, -8.011], [-1.585, -0.88, -8.011], [-4.738, -0.934, -8.011], [-6.291, 1.814, -7.901], [-3.164, 1.808, -7.753], [-6.276, -3.646, -7.752], [-1.57, 4.558, -7.751], [-3.167, -0.038, -7.362], [-4.676, -2.725, -7.361], [-3.167, 5.484, -7.362], [-1.573, 2.723, -7.238], [-4.736, 2.752, -7.319], [-1.589, 8.14, -7.319], [-6.257, -0.0, -7.318], [-4.701, -2.721, -5.445], [-6.271, 0.003, -5.419], [-3.153, -0.018, -5.445], [-4.732, 2.741, -5.42], [-0.009, -0.02, -5.42], [-1.574, 2.724, -5.365], [-3.159, 5.462, -5.445], [-6.277, -3.638, -4.772], [-1.576, 4.556, -4.772], [-4.713, -0.917, -4.76], [-6.292, 1.816, -4.759], [-1.584, -0.908, -4.76], [-3.159, 1.806, -4.772], [-4.714, 4.549, -4.76], [-6.291, -3.632, -2.798], [-1.573, 4.54, -2.798], [-4.718, -0.908, -2.798], [-6.291, 1.816, -2.798], [-1.573, -0.908, -2.798], [-3.145, 1.816, -2.798], [-4.718, 4.54, -2.798], [-4.718, -2.724, -2.226], [-6.291, 0.0, -2.226], [-3.145, 0.0, -2.226], [-4.718, 2.724, -2.226], [0.0, 0.0, -2.226], [-1.573, 2.724, -2.226], [-3.145, 5.448, -2.226], [-4.718, -2.724, -0.334], [-6.291, 0.0, -0.334], [-3.145, 0.0, -0.334], [-4.718, 2.724, -0.334], [0.0, 0.0, -0.334], [-1.573, 2.724, -0.334], [-3.145, 5.448, -0.334], [-6.291, -3.632, 0.334], [-1.573, 4.54, 0.334], [-4.718, -0.908, 0.334], [-6.291, 1.816, 0.334], [-1.573, -0.908, 0.334], [-3.145, 1.816, 0.334], [-4.718, 4.54, 0.334], [-6.291, -3.632, 2.3], [-1.573, 4.54, 2.3], [-4.718, -0.908, 2.3], [-6.291, 1.816, 2.3], [-1.573, -0.908, 2.3], [-3.145, 1.816, 2.3], [-4.718, 4.54, 2.3], [-4.718, -2.724, 2.872], [-6.291, 0.0, 2.872], [-3.145, 0.0, 2.872], [-4.718, 2.724, 2.872], [0.0, 0.0, 2.872], [-1.573, 2.724, 2.872], [-3.145, 5.448, 2.872], [-4.722, -2.723, 4.775], [-6.294, 0.005, 4.779], [-3.153, -0.002, 4.776], [-4.722, 2.724, 4.77], [-0.002, -0.002, 4.788], [-1.566, 2.722, 4.774], [-3.139, 5.455, 4.775], [-6.288, -3.635, 5.43], [-1.57, 4.535, 5.418], [-4.727, -0.908, 5.422], [-6.288, 1.818, 5.432], [-1.583, -0.902, 5.428], [-3.145, 1.82, 5.41], [-4.713, 4.544, 5.398], [-3.144, 1.824, 7.372], [-1.569, 4.528, 7.396], [-4.701, 4.547, 7.365], [-4.745, -0.917, 7.411], [-1.601, -0.898, 7.424], [-6.279, 1.822, 7.432], [-4.698, 2.742, 7.927], [-3.126, 5.449, 7.921], [-3.186, 0.021, 7.948], [-4.698, -2.738, 7.92], [-6.312, 0.002, 7.961], [-1.58, 8.161, 7.958], [-1.568, 2.716, 7.963], [-6.275, -3.64, 7.424], [-3.577, 0.247, 9.816], [-2.994, 5.477, 9.855], [-6.452, -0.028, 9.883], [-4.459, 3.033, 9.843], [-1.604, 2.402, 9.825], [-4.446, -2.713, 9.842], [-1.628, 7.965, 9.854], [-6.986, -4.235, 11.004], [-4.888, -0.944, 10.589], [-4.575, 4.649, 10.668], [-1.543, 6.263, 10.795], [-3.187, 1.702, 10.844], [-6.366, -2.987, 12.467], [-3.215, 6.095, 12.44], [-4.752, 1.565, 12.461], [-2.139, 0.669, 12.392], [-4.348, -1.14, 12.454], [-2.752, 3.363, 12.47], [-5.329, 4.306, 12.469], [-6.965, -0.177, 12.498], [-7.446, 2.45, 12.482], [-1.169, 3.692, 13.718], [-0.613, 0.959, 13.81], [-5.839, 2.766, 13.718], [-2.725, -0.856, 13.691], [-4.823, -2.654, 13.73], [-5.342, 0.078, 13.739], [-3.751, 4.596, 13.757], [-3.235, 1.879, 13.793], [-1.69, 6.423, 13.813], [-7.426, 2.486, 15.215], [-3.264, 6.115, 15.197], [-6.921, -0.249, 15.204], [-5.338, 4.293, 15.174], [-2.711, 3.396, 15.2], [-6.396, -2.959, 15.187], [-4.819, 1.575, 15.196], [-2.196, 0.648, 15.198], [-4.295, -1.145, 15.175], [-1.68, 6.412, 16.68], [-3.779, 4.596, 16.685], [-1.151, 3.689, 16.685], [-5.865, 2.787, 16.677], [-3.248, 1.872, 16.678], [-0.63, 0.969, 16.706], [-5.347, 0.055, 16.678], [-2.734, -0.851, 16.665], [-4.819, -2.665, 16.65], [-7.447, 2.474, 18.146], [-3.25, 6.106, 18.145], [-6.926, -0.245, 18.146], [-5.354, 4.296, 18.141], [-2.729, 3.382, 18.152], [-6.394, -2.969, 18.146], [-4.824, 1.569, 18.143], [-2.205, 0.666, 18.15], [-4.308, -1.159, 18.141], [-1.68, 6.409, 19.599], [-3.782, 4.584, 19.622], [-1.16, 3.686, 19.637], [-5.878, 2.778, 19.62], [-3.258, 1.874, 19.599], [-0.627, 0.967, 19.631], [-5.362, 0.059, 19.619], [-2.734, -0.854, 19.598], [-4.833, -2.673, 19.587]]}, "structure_relaxed_in_r2scan": {"lattice_angstrom": [[-1.573, 8.172, 0.0], [-6.291, -5.448, 0.0], [0.372, 0.858, 37.231]], "species": ["N", "N", "N", "N", "N", "N", "N", "N", "N", "W", "W", "W", "W", "W", "W", "W", "W", "W", "N", "N", "N", "N", "N", "N", "N", "N", "N", "Al", "Al", "Al", "N", "N", "N", "N", "N", "N", "Ga", "Ga", "Ga", "N", "Ga", "Ga", "Ga", "Ga", "N", "N", "N", "N", "N", "N", "N", "Al", "Al", "Al", "Al", "Al", "Al", "Al", "N", "N", "N", "N", "N", "N", "N", "Ga", "Ga", "Ga", "Ga", "Ga", "Ga", "Ga", "N", "N", "N", "N", "N", "N", "N", "Al", "Al", "Al", "Al", "Al", "Al", "Al", "N", "N", "N", "N", "N", "N", "N", "Ga", "Ga", "Ga", "Ga", "Ga", "Ga", "Ga", "N", "N", "N", "N", "N", "N", "N", "Al", "Al", "Al", "Al", "Al", "Al", "Al", "N", "N", "N", "N", "N", "N", "N", "Ga", "Ga", "Ga", "Ga", "Ga", "Ga", "Ga", "N", "N", "N", "N", "N", "N", "Al", "Al", "Al", "Al", "Al", "Al", "Al", "N", "N", "N", "N", "N", "N", "N", "N", "W", "Ga", "W", "W", "W", "N", "N", "N", "N", "N", "N", "N", "N", "N", "W", "W", "W", "W", "W", "W", "W", "W", "W", "N", "N", "N", "N", "N", "N", "N", "N", "N", "W", "W", "W", "W", "W", "W", "W", "W", "W", "N", "N", "N", "N", "N", "N", "N", "N", "N", "W", "W", "W", "W", "W", "W", "W", "W", "W"], "cartesian_positions_angstrom": [[-3.698, 5.13, -16.072], [-2.621, -0.327, -16.066], [-4.726, -2.103, -16.059], [-5.762, 3.315, -16.036], [-1.585, 6.949, -16.029], [-5.258, 0.588, -16.041], [-3.148, 2.425, -16.023], [-0.554, 1.495, -16.017], [-1.058, 4.215, -16.025], [-5.249, -3.617, -14.67], [-3.662, 0.891, -14.664], [-2.126, 5.434, -14.654], [-6.296, 1.812, -14.586], [-3.155, -1.819, -14.598], [-4.211, 3.629, -14.543], [-5.768, -0.909, -14.538], [-1.058, -0.018, -14.533], [-1.582, 2.718, -14.521], [-2.641, -0.3, -13.4], [-3.676, 5.141, -13.406], [-4.731, -2.134, -13.404], [-0.477, 1.507, -13.311], [-3.184, 2.368, -13.312], [-1.084, 4.28, -13.307], [-5.828, 3.353, -13.316], [-5.199, 0.632, -13.314], [-1.579, 6.893, -13.309], [-5.437, -4.141, -11.922], [-4.022, 1.322, -11.919], [-1.553, 5.536, -11.915], [-2.974, 5.488, -10.601], [-3.269, 0.123, -10.598], [-4.766, -2.896, -10.598], [-6.202, -5.318, -10.582], [-4.65, 2.579, -10.582], [-6.446, 0.01, -10.578], [-1.596, -0.801, -10.105], [-4.612, 4.502, -10.105], [-4.801, -0.986, -10.101], [-1.572, 2.722, -10.266], [-6.291, 1.816, -9.864], [-3.088, 1.846, -9.642], [-6.346, -3.6, -9.64], [-1.575, 4.472, -9.639], [-4.688, 4.534, -8.006], [-1.583, -0.88, -8.006], [-4.738, -0.933, -8.005], [-6.291, 1.815, -7.892], [-3.161, 1.81, -7.745], [-6.279, -3.645, -7.743], [-1.569, 4.555, -7.743], [-3.165, -0.037, -7.36], [-4.677, -2.724, -7.36], [-3.167, 5.483, -7.361], [-1.573, 2.723, -7.231], [-4.737, 2.753, -7.317], [-1.589, 8.139, -7.316], [-6.255, 0.0, -7.316], [-4.7, -2.723, -5.44], [-6.27, 0.001, -5.414], [-3.152, -0.017, -5.44], [-4.73, 2.74, -5.414], [-0.008, -0.02, -5.414], [-1.573, 2.723, -5.357], [-3.156, 5.461, -5.441], [-6.275, -3.639, -4.776], [-1.575, 4.556, -4.776], [-4.712, -0.918, -4.764], [-6.291, 1.815, -4.764], [-1.584, -0.909, -4.764], [-3.159, 1.805, -4.776], [-4.713, 4.549, -4.764], [-6.291, -3.632, -2.798], [-1.573, 4.54, -2.798], [-4.718, -0.908, -2.798], [-6.291, 1.816, -2.798], [-1.573, -0.908, -2.798], [-3.145, 1.816, -2.798], [-4.718, 4.54, -2.798], [-4.718, -2.724, -2.226], [-6.291, 0.0, -2.226], [-3.145, 0.0, -2.226], [-4.718, 2.724, -2.226], [0.0, 0.0, -2.226], [-1.573, 2.724, -2.226], [-3.145, 5.448, -2.226], [-4.718, -2.724, -0.334], [-6.291, 0.0, -0.334], [-3.145, 0.0, -0.334], [-4.718, 2.724, -0.334], [0.0, 0.0, -0.334], [-1.573, 2.724, -0.334], [-3.145, 5.448, -0.334], [-6.291, -3.632, 0.334], [-1.573, 4.54, 0.334], [-4.718, -0.908, 0.334], [-6.291, 1.816, 0.334], [-1.573, -0.908, 0.334], [-3.145, 1.816, 0.334], [-4.718, 4.54, 0.334], [-6.291, -3.632, 2.3], [-1.573, 4.54, 2.3], [-4.718, -0.908, 2.3], [-6.291, 1.816, 2.3], [-1.573, -0.908, 2.3], [-3.145, 1.816, 2.3], [-4.718, 4.54, 2.3], [-4.718, -2.724, 2.872], [-6.291, 0.0, 2.872], [-3.145, 0.0, 2.872], [-4.718, 2.724, 2.872], [0.0, 0.0, 2.872], [-1.573, 2.724, 2.872], [-3.145, 5.448, 2.872], [-4.714, -2.715, 4.774], [-6.288, 0.014, 4.776], [-3.147, 0.008, 4.774], [-4.715, 2.733, 4.766], [0.006, 0.006, 4.786], [-1.56, 2.726, 4.771], [-3.134, 5.462, 4.773], [-6.28, -3.626, 5.434], [-1.564, 4.541, 5.418], [-4.722, -0.899, 5.423], [-6.278, 1.827, 5.434], [-1.577, -0.892, 5.427], [-3.141, 1.829, 5.415], [-4.706, 4.55, 5.405], [-3.139, 1.84, 7.367], [-1.56, 4.538, 7.383], [-4.686, 4.562, 7.363], [-4.737, -0.901, 7.399], [-1.59, -0.878, 7.412], [-6.262, 1.838, 7.422], [-4.684, 2.762, 7.959], [-3.109, 5.468, 7.922], [-3.179, 0.036, 7.954], [-4.68, -2.718, 7.928], [-6.308, 0.018, 7.968], [-1.564, 8.173, 7.961], [-1.558, 2.726, 7.973], [-6.259, -3.626, 7.419], [-3.57, 0.238, 9.802], [-2.974, 5.504, 9.822], [-6.455, -0.009, 9.863], [-4.46, 3.073, 9.864], [-1.623, 2.351, 9.8], [-4.396, -2.663, 9.823], [-1.567, 7.962, 9.832], [-7.039, -4.301, 10.993], [-4.915, -0.918, 10.571], [-4.558, 4.697, 10.675], [-1.553, 6.268, 10.811], [-3.24, 1.702, 10.85], [-6.431, -3.043, 12.408], [-3.292, 6.05, 12.36], [-4.818, 1.546, 12.416], [-2.214, 0.636, 12.364], [-4.407, -1.165, 12.402], [-2.802, 3.313, 12.418], [-5.382, 4.263, 12.414], [-7.021, -0.222, 12.448], [-7.517, 2.411, 12.437], [-1.219, 3.651, 13.649], [-0.674, 0.917, 13.8], [-5.915, 2.73, 13.66], [-2.79, -0.887, 13.618], [-4.889, -2.692, 13.663], [-5.416, 0.041, 13.729], [-3.813, 4.557, 13.734], [-3.315, 1.845, 13.765], [-1.762, 6.38, 13.775], [-7.486, 2.427, 15.165], [-3.337, 6.1, 15.05], [-7.003, -0.302, 15.094], [-5.408, 4.246, 15.058], [-2.763, 3.339, 15.156], [-6.441, -2.982, 15.075], [-4.884, 1.557, 15.106], [-2.28, 0.594, 15.059], [-4.35, -1.189, 15.082], [-1.692, 6.325, 16.773], [-3.878, 4.508, 16.873], [-1.158, 3.649, 16.576], [-5.892, 2.774, 16.596], [-3.241, 1.777, 16.728], [-0.625, 0.907, 16.95], [-5.341, -0.11, 16.901], [-2.716, -0.876, 16.516], [-4.832, -2.712, 16.508], [-7.485, 2.347, 18.336], [-3.303, 5.986, 18.321], [-6.979, -0.38, 18.304], [-5.383, 4.176, 18.381], [-2.788, 3.26, 18.336], [-6.472, -3.13, 18.449], [-4.858, 1.454, 18.31], [-2.259, 0.552, 18.309], [-4.411, -1.243, 18.442], [-1.742, 6.293, 19.729], [-3.824, 4.483, 19.773], [-1.221, 3.563, 19.721], [-5.913, 2.648, 19.701], [-3.316, 1.761, 19.716], [-0.684, 0.847, 19.801], [-5.413, -0.042, 19.786], [-2.783, -0.964, 19.676], [-4.893, -2.787, 19.714]]}}, {"contact_face": "(0001)", "contact_strains_percent": [-2.7, -2.7], "area_angstrom2": 60.0, "formula": "Al32Ga28N107W40", "electron_barrier_eV": 0.59, "hole_barrier_eV": 3.59, "interface_energy_J_per_m2": -0.21, "rough_electron_barrier_at_the_opposite_face_eV": 0.95, "k_mesh": [4, 4, 1], "largest_force_eV_per_angstrom": 0.127, "relaxation_settled": true, "thickest_mixed_layer_angstrom": 0.0, "contact_atoms": 85, "contact_atoms_over_3.6_angstrom_from_the_semiconductors": 55, "structure_from_the_learned_potential": {"lattice_angstrom": [[-1.573, 8.172, 0.0], [-6.291, -5.448, 0.0], [-0.013, 1.743, 37.266]], "species": ["N", "N", "N", "N", "N", "N", "N", "N", "N", "W", "W", "W", "W", "W", "W", "W", "W", "W", "N", "N", "N", "N", "N", "N", "N", "N", "N", "Al", "Al", "Al", "Al", "N", "N", "N", "N", "N", "N", "N", "Ga", "Ga", "Ga", "Ga", "Ga", "Ga", "Ga", "N", "N", "N", "N", "N", "N", "N", "Al", "Al", "Al", "Al", "Al", "Al", "Al", "N", "N", "N", "N", "N", "N", "N", "Ga", "Ga", "Ga", "Ga", "Ga", "Ga", "Ga", "N", "N", "N", "N", "N", "N", "N", "Al", "Al", "Al", "Al", "Al", "Al", "Al", "N", "N", "N", "N", "N", "N", "N", "Ga", "Ga", "Ga", "Ga", "Ga", "Ga", "Ga", "N", "N", "N", "N", "N", "N", "N", "Al", "Al", "Al", "Al", "Al", "Al", "Al", "N", "N", "N", "N", "N", "N", "N", "Ga", "Ga", "Ga", "Ga", "Ga", "Ga", "Ga", "N", "N", "Al", "N", "N", "N", "N", "N", "Al", "Al", "Al", "Al", "Al", "Al", "N", "N", "N", "N", "N", "N", "W", "W", "W", "W", "N", "N", "N", "N", "N", "N", "N", "N", "N", "W", "W", "W", "W", "W", "W", "W", "W", "W", "N", "N", "N", "N", "N", "N", "N", "N", "N", "W", "W", "W", "W", "W", "W", "W", "W", "W", "N", "N", "N", "N", "N", "N", "N", "N", "N", "W", "W", "W", "W", "W", "W", "W", "W", "W"], "cartesian_positions_angstrom": [[-3.041, 5.486, -16.28], [-5.158, 3.641, -16.212], [-4.118, -1.751, -16.202], [-2.01, 0.028, -16.196], [-2.546, 2.757, -16.2], [-7.218, 1.855, -16.176], [-6.7, -0.882, -16.163], [-6.18, -3.596, -16.168], [-4.629, 0.941, -16.12], [-4.622, 5.186, -14.871], [-2.525, 6.984, -14.8], [-2.021, 4.276, -14.794], [-1.483, 1.539, -14.785], [-6.7, 3.39, -14.711], [-5.658, -2.105, -14.694], [-4.108, 2.478, -14.673], [-3.55, -0.267, -14.668], [-6.2, 0.617, -14.653], [-3.115, 5.484, -13.564], [-2.512, 2.768, -13.496], [-7.25, 1.85, -13.474], [-4.029, -1.817, -13.469], [-1.923, 0.032, -13.458], [-5.115, 3.785, -13.45], [-6.765, -0.938, -13.438], [-4.62, 0.945, -13.403], [-6.282, -3.626, -13.332], [-1.1, 3.118, -12.342], [-0.378, 0.156, -12.334], [-4.681, 5.302, -12.122], [-4.715, 0.919, -11.57], [-3.322, 5.417, -10.626], [-4.552, -2.802, -10.603], [-1.46, 2.804, -10.571], [-6.174, 0.064, -10.564], [-3.275, 0.087, -10.564], [-0.102, 0.014, -10.534], [-4.714, 2.564, -10.519], [-1.582, 4.684, -9.996], [-1.729, -0.922, -9.929], [-6.186, -3.598, -9.887], [-3.033, 1.866, -9.811], [-4.71, -1.023, -9.806], [-6.375, 1.838, -9.789], [-4.706, 4.364, -9.733], [-1.578, 4.572, -7.993], [-1.599, -0.91, -7.953], [-6.273, -3.621, -7.93], [-3.11, 1.83, -7.878], [-4.72, -0.935, -7.87], [-6.316, 1.828, -7.864], [-4.712, 4.498, -7.833], [-1.549, 2.759, -7.337], [-3.138, 5.453, -7.332], [-6.302, -0.005, -7.331], [-0.033, 0.009, -7.324], [-3.146, -0.002, -7.318], [-4.712, -2.741, -7.28], [-4.712, 2.694, -7.274], [-4.717, -2.73, -5.409], [-6.296, -0.002, -5.442], [-3.146, 0.0, -5.433], [-4.718, 2.711, -5.405], [-0.015, 0.006, -5.438], [-1.565, 2.738, -5.447], [-3.141, 5.451, -5.443], [-6.295, -3.63, -4.753], [-1.572, 4.545, -4.756], [-4.721, -0.904, -4.758], [-6.303, 1.814, -4.759], [-1.578, -0.909, -4.756], [-3.133, 1.816, -4.757], [-4.711, 4.536, -4.754], [-6.291, -3.632, -2.798], [-1.573, 4.54, -2.798], [-4.718, -0.908, -2.798], [-6.291, 1.816, -2.798], [-1.573, -0.908, -2.798], [-3.145, 1.816, -2.798], [-4.718, 4.54, -2.798], [-4.718, -2.724, -2.226], [-6.291, 0.0, -2.226], [-3.145, 0.0, -2.226], [-4.718, 2.724, -2.226], [0.0, 0.0, -2.226], [-1.573, 2.724, -2.226], [-3.145, 5.448, -2.226], [-4.718, -2.724, -0.334], [-6.291, 0.0, -0.334], [-3.145, 0.0, -0.334], [-4.718, 2.724, -0.334], [0.0, 0.0, -0.334], [-1.573, 2.724, -0.334], [-3.145, 5.448, -0.334], [-6.291, -3.632, 0.334], [-1.573, 4.54, 0.334], [-4.718, -0.908, 0.334], [-6.291, 1.816, 0.334], [-1.573, -0.908, 0.334], [-3.145, 1.816, 0.334], [-4.718, 4.54, 0.334], [-6.291, -3.632, 2.3], [-1.573, 4.54, 2.3], [-4.718, -0.908, 2.3], [-6.291, 1.816, 2.3], [-1.573, -0.908, 2.3], [-3.145, 1.816, 2.3], [-4.718, 4.54, 2.3], [-4.718, -2.724, 2.872], [-6.291, 0.0, 2.872], [-3.145, 0.0, 2.872], [-4.718, 2.724, 2.872], [0.0, 0.0, 2.872], [-1.573, 2.724, 2.872], [-3.145, 5.448, 2.872], [-4.719, -2.721, 4.861], [-6.299, 0.007, 4.768], [-3.142, 0.005, 4.779], [-4.719, 2.716, 4.771], [-0.006, -0.005, 4.779], [-1.581, 2.735, 4.771], [-3.134, 5.442, 4.776], [-6.34, -3.648, 5.393], [-1.561, 4.543, 5.443], [-4.728, -0.854, 5.401], [-6.291, 1.815, 5.421], [-1.577, -0.921, 5.416], [-3.142, 1.823, 5.421], [-4.676, 4.514, 5.396], [-6.279, 1.813, 7.378], [-3.142, 1.818, 7.383], [-4.721, -2.719, 7.529], [-1.556, 4.532, 7.406], [-6.315, -3.629, 7.434], [-4.734, -0.884, 7.446], [-4.707, 4.528, 7.435], [-1.578, -0.921, 7.391], [-7.844, 2.711, 7.91], [-3.141, 0.014, 7.92], [-4.714, 2.699, 7.965], [-3.122, 5.43, 7.98], [-1.606, 2.73, 8.011], [-6.313, 0.027, 8.052], [-7.781, 2.573, 9.788], [-2.947, 0.063, 9.809], [-4.742, 2.465, 9.823], [-2.975, 5.536, 9.882], [-1.85, 2.9, 9.895], [-6.492, 0.116, 9.955], [-1.484, -0.935, 10.502], [-1.344, 4.354, 10.846], [-6.268, 2.071, 10.959], [-3.502, 1.5, 10.992], [-6.28, -1.798, 12.377], [-1.454, -0.973, 12.427], [-5.602, -4.681, 12.402], [-4.659, 2.659, 12.474], [-4.092, 0.049, 12.451], [-3.571, -2.739, 12.462], [-2.079, 1.782, 12.478], [-2.504, 4.525, 12.486], [-6.676, 0.878, 12.528], [-5.154, -3.066, 13.606], [-0.941, 0.572, 13.686], [-4.119, 4.228, 13.699], [-3.074, -1.244, 13.697], [-5.654, -0.352, 13.72], [-1.492, 3.281, 13.745], [-1.994, 6.014, 13.766], [-6.19, 2.388, 13.824], [-3.584, 1.478, 13.836], [-5.689, -4.558, 15.16], [-3.592, -2.758, 15.159], [-1.482, -0.93, 15.146], [-6.715, 0.857, 15.211], [-4.624, 2.708, 15.228], [-2.535, 4.503, 15.18], [-6.197, -1.865, 15.156], [-4.106, -0.053, 15.194], [-1.991, 1.771, 15.194], [-6.203, 2.391, 16.706], [-4.105, 4.212, 16.664], [-2.007, 6.019, 16.661], [-5.675, -0.352, 16.668], [-3.577, 1.48, 16.711], [-1.475, 3.294, 16.66], [-5.156, -3.06, 16.609], [-3.051, -1.252, 16.625], [-0.953, 0.569, 16.64], [-5.675, -4.579, 18.126], [-3.585, -2.763, 18.111], [-1.485, -0.946, 18.115], [-6.724, 0.872, 18.137], [-4.634, 2.687, 18.15], [-2.534, 4.499, 18.124], [-6.205, -1.857, 18.121], [-4.107, -0.035, 18.13], [-2.009, 1.782, 18.131], [-6.196, 2.383, 19.657], [-4.118, 4.188, 19.617], [-2.001, 6.009, 19.57], [-5.685, -0.34, 19.608], [-3.598, 1.49, 19.639], [-1.485, 3.295, 19.587], [-5.159, -3.066, 19.582], [-3.069, -1.25, 19.543], [-0.952, 0.577, 19.561]]}, "structure_relaxed_in_r2scan": {"lattice_angstrom": [[-1.573, 8.172, 0.0], [-6.291, -5.448, 0.0], [-0.455, 1.692, 37.351]], "species": ["N", "N", "N", "N", "N", "N", "N", "N", "N", "W", "W", "W", "W", "W", "W", "W", "W", "W", "N", "N", "N", "N", "N", "N", "N", "N", "N", "Al", "Al", "Al", "Al", "N", "N", "N", "N", "N", "N", "N", "Ga", "Ga", "Ga", "Ga", "Ga", "Ga", "Ga", "N", "N", "N", "N", "N", "N", "N", "Al", "Al", "Al", "Al", "Al", "Al", "Al", "N", "N", "N", "N", "N", "N", "N", "Ga", "Ga", "Ga", "Ga", "Ga", "Ga", "Ga", "N", "N", "N", "N", "N", "N", "N", "Al", "Al", "Al", "Al", "Al", "Al", "Al", "N", "N", "N", "N", "N", "N", "N", "Ga", "Ga", "Ga", "Ga", "Ga", "Ga", "Ga", "N", "N", "N", "N", "N", "N", "N", "Al", "Al", "Al", "Al", "Al", "Al", "Al", "N", "N", "N", "N", "N", "N", "N", "Ga", "Ga", "Ga", "Ga", "Ga", "Ga", "Ga", "N", "N", "Al", "N", "N", "N", "N", "N", "Al", "Al", "Al", "Al", "Al", "Al", "N", "N", "N", "N", "N", "N", "W", "W", "W", "W", "N", "N", "N", "N", "N", "N", "N", "N", "N", "W", "W", "W", "W", "W", "W", "W", "W", "W", "N", "N", "N", "N", "N", "N", "N", "N", "N", "W", "W", "W", "W", "W", "W", "W", "W", "W", "N", "N", "N", "N", "N", "N", "N", "N", "N", "W", "W", "W", "W", "W", "W", "W", "W", "W"], "cartesian_positions_angstrom": [[-2.926, 5.442, -16.281], [-5.047, 3.579, -16.16], [-4.012, -1.781, -16.153], [-1.908, -0.016, -16.159], [-2.443, 2.704, -16.159], [-7.091, 1.796, -16.074], [-6.575, -0.92, -16.072], [-6.061, -3.631, -16.134], [-4.532, 0.878, -16.017], [-4.51, 5.136, -14.878], [-2.418, 6.926, -14.792], [-1.91, 4.229, -14.788], [-1.378, 1.493, -14.781], [-6.586, 3.335, -14.704], [-5.541, -2.144, -14.671], [-3.993, 2.423, -14.673], [-3.448, -0.322, -14.641], [-6.092, 0.567, -14.588], [-2.998, 5.424, -13.545], [-2.405, 2.72, -13.486], [-7.15, 1.81, -13.43], [-3.914, -1.879, -13.445], [-1.824, -0.021, -13.439], [-4.999, 3.723, -13.448], [-6.659, -0.987, -13.391], [-4.503, 0.9, -13.361], [-6.182, -3.672, -13.305], [-1.003, 3.058, -12.35], [-0.292, 0.133, -12.349], [-4.451, 5.23, -12.233], [-4.695, 0.907, -11.552], [-3.3, 5.405, -10.608], [-4.588, -2.8, -10.534], [-1.45, 2.802, -10.566], [-6.159, 0.069, -10.528], [-3.273, 0.09, -10.51], [-0.093, 0.005, -10.521], [-4.706, 2.564, -10.496], [-1.562, 4.675, -10.013], [-1.726, -0.922, -9.949], [-6.193, -3.606, -9.864], [-3.022, 1.879, -9.808], [-4.706, -1.034, -9.79], [-6.369, 1.842, -9.782], [-4.727, 4.379, -9.76], [-1.575, 4.571, -7.981], [-1.596, -0.913, -7.948], [-6.282, -3.629, -7.895], [-3.109, 1.832, -7.862], [-4.72, -0.928, -7.84], [-6.313, 1.829, -7.848], [-4.71, 4.498, -7.833], [-1.55, 2.761, -7.332], [-3.139, 5.451, -7.343], [-6.302, -0.005, -7.331], [-0.034, 0.003, -7.319], [-3.141, -0.003, -7.323], [-4.71, -2.742, -7.288], [-4.71, 2.699, -7.281], [-4.714, -2.733, -5.403], [-6.296, -0.002, -5.429], [-3.142, 0.001, -5.424], [-4.716, 2.71, -5.399], [-0.014, 0.003, -5.424], [-1.563, 2.739, -5.433], [-3.14, 5.449, -5.437], [-6.294, -3.631, -4.758], [-1.572, 4.546, -4.759], [-4.719, -0.907, -4.766], [-6.301, 1.813, -4.763], [-1.578, -0.912, -4.76], [-3.132, 1.815, -4.762], [-4.709, 4.535, -4.761], [-6.291, -3.632, -2.798], [-1.573, 4.54, -2.798], [-4.718, -0.908, -2.798], [-6.291, 1.816, -2.798], [-1.573, -0.908, -2.798], [-3.145, 1.816, -2.798], [-4.718, 4.54, -2.798], [-4.718, -2.724, -2.226], [-6.291, 0.0, -2.226], [-3.145, 0.0, -2.226], [-4.718, 2.724, -2.226], [0.0, 0.0, -2.226], [-1.573, 2.724, -2.226], [-3.145, 5.448, -2.226], [-4.718, -2.724, -0.334], [-6.291, 0.0, -0.334], [-3.145, 0.0, -0.334], [-4.718, 2.724, -0.334], [0.0, 0.0, -0.334], [-1.573, 2.724, -0.334], [-3.145, 5.448, -0.334], [-6.291, -3.632, 0.334], [-1.573, 4.54, 0.334], [-4.718, -0.908, 0.334], [-6.291, 1.816, 0.334], [-1.573, -0.908, 0.334], [-3.145, 1.816, 0.334], [-4.718, 4.54, 0.334], [-6.291, -3.632, 2.3], [-1.573, 4.54, 2.3], [-4.718, -0.908, 2.3], [-6.291, 1.816, 2.3], [-1.573, -0.908, 2.3], [-3.145, 1.816, 2.3], [-4.718, 4.54, 2.3], [-4.718, -2.724, 2.872], [-6.291, 0.0, 2.872], [-3.145, 0.0, 2.872], [-4.718, 2.724, 2.872], [0.0, 0.0, 2.872], [-1.573, 2.724, 2.872], [-3.145, 5.448, 2.872], [-4.713, -2.719, 4.808], [-6.294, -0.001, 4.753], [-3.155, 0.006, 4.77], [-4.719, 2.719, 4.762], [-0.008, -0.009, 4.762], [-1.585, 2.731, 4.758], [-3.146, 5.439, 4.762], [-6.323, -3.64, 5.39], [-1.564, 4.547, 5.444], [-4.732, -0.871, 5.434], [-6.29, 1.806, 5.431], [-1.59, -0.92, 5.426], [-3.148, 1.822, 5.449], [-4.694, 4.515, 5.427], [-6.288, 1.796, 7.356], [-3.146, 1.822, 7.4], [-4.726, -2.726, 7.654], [-1.563, 4.546, 7.376], [-6.303, -3.624, 7.37], [-4.741, -0.894, 7.453], [-4.722, 4.515, 7.444], [-1.599, -0.922, 7.37], [-7.854, 2.712, 7.893], [-3.143, 0.014, 7.994], [-4.742, 2.673, 8.046], [-3.126, 5.426, 7.99], [-1.58, 2.739, 7.986], [-6.329, 0.029, 8.103], [-7.869, 2.654, 9.701], [-3.007, 0.044, 9.852], [-4.897, 2.393, 9.858], [-2.993, 5.506, 9.847], [-1.585, 3.004, 9.81], [-6.488, 0.093, 9.991], [-1.494, -0.979, 10.5], [-1.373, 4.361, 10.881], [-6.552, 2.059, 11.052], [-3.939, 1.26, 11.056], [-6.57, -1.902, 12.425], [-1.769, -1.066, 12.451], [-5.949, -4.784, 12.44], [-4.996, 2.553, 12.496], [-4.464, -0.085, 12.491], [-3.898, -2.872, 12.48], [-2.451, 1.669, 12.474], [-2.804, 4.406, 12.464], [-7.048, 0.767, 12.565], [-5.481, -3.174, 13.646], [-1.286, 0.471, 13.696], [-4.435, 4.11, 13.703], [-3.403, -1.362, 13.707], [-5.999, -0.451, 13.787], [-1.831, 3.162, 13.759], [-2.339, 5.898, 13.795], [-6.536, 2.277, 13.872], [-3.922, 1.367, 13.878], [-6.033, -4.644, 15.149], [-3.932, -2.87, 15.13], [-1.827, -1.025, 15.144], [-7.06, 0.754, 15.241], [-4.954, 2.614, 15.206], [-2.866, 4.384, 15.208], [-6.532, -1.983, 15.17], [-4.428, -0.18, 15.208], [-2.329, 1.669, 15.223], [-6.54, 2.306, 16.808], [-4.447, 4.105, 16.667], [-2.341, 5.901, 16.69], [-6.006, -0.471, 16.712], [-3.86, 1.378, 16.794], [-1.802, 3.174, 16.721], [-5.496, -3.174, 16.62], [-3.411, -1.384, 16.672], [-1.289, 0.482, 16.655], [-5.994, -4.655, 18.17], [-3.896, -2.846, 18.242], [-1.819, -1.022, 18.145], [-7.07, 0.764, 18.113], [-4.937, 2.633, 18.108], [-2.858, 4.419, 18.216], [-6.525, -1.925, 18.224], [-4.424, -0.115, 18.194], [-2.353, 1.708, 18.271], [-6.529, 2.271, 19.875], [-4.46, 4.059, 19.655], [-2.303, 5.919, 19.622], [-6.029, -0.391, 19.684], [-3.97, 1.418, 19.759], [-1.82, 3.217, 19.669], [-5.476, -3.19, 19.635], [-3.408, -1.333, 19.625], [-1.252, 0.484, 19.609]]}}], "notes_on_the_results": {"notes": ["a negative interface energy may mean that the two crystals gain by reacting, or may come from where a free chemical potential was put in its range. The barrier is that of the arrangements found, and another search could give a different one", "the search could add or remove atoms at the chemical potentials given, as if from a reservoir, and the interface energy includes what that gained; had the two crystals been their only source, with pure elements left over or the alloy's proportions shifted, the same cells would give −0.22 J/m², or less if those elements reacted in turn"]}, "run_times": ["structure search with the learned potential PET-MAD, 8 runs (85 to 208 atoms): 561 to 1,107 s each on 16 vCPUs (AMD EPYC).", "r²SCAN relaxation in our DFT code, 2 runs (207 to 208 atoms): 755 to 868 s each on 16 vCPUs (AMD EPYC).", "r²SCAN single point in our DFT code (208 atoms): 1,564 s on 16 vCPUs (AMD EPYC).", "r²SCAN single point in our DFT code (207 atoms): 276 s on 16 vCPUs (AMD EPYC)."]}